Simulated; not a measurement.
{"formula": "Rb2SrI2Cl2", "space_group": "I4/mmm", "property": "relaxed structure and formation energy", "method": {"name": "r²SCAN+rVV10", "program": "dft"}, "notes": ["A learned potential took the relaxation's first steps, and DFT finished it. No distortion of lower symmetry was looked for, except any that an order of spins or orbitals brings, so the crystal may be unstable against one.", "The values with spin–orbit coupling rest on a further run, with no atom moved. All the others leave it out.", "The hull is built from a list of measured and predicted phases of these elements, in the same method. Most of those were relaxed by a learned potential and then loosely by DFT, which in a few left the potential's cell as it was.", "The formation energy is relative to bcc Rb, fcc Sr (ferromagnetic in r²SCAN+rVV10, unlike the real metal; the moments lower that metal by about 8 meV per Sr atom), solid I₂ and Cl₂ molecules.", "Our list of phases has no other structure of this formula, so none was compared.", "The gap of a halide in r²SCAN+rVV10 is typically 25 to 35% too narrow, by our tests.", "With spin–orbit coupling a gap in r²SCAN+rVV10 is usually too narrow, so it needn't be nearer the real one than the gap without."], "values": {"formation_energy_eV_per_atom": -2.189, "energy_above_hull_meV_per_atom": 45, "cohesive_energy_eV_per_atom": 3.49, "band_gap_eV": 4.48, "gap_is_direct": true, "least_direct_gap_eV": 4.48, "density_g_per_cm3": 3.38, "volume_Å3_per_atom": 40.94, "magnetic_order": "none", "formation_energy_with_spin_orbit_eV_per_atom": -2.181, "band_gap_with_spin_orbit_eV": 4.18, "least_direct_gap_with_spin_orbit_eV": 4.18, "dimensions_of_bonding": 3, "is_polar": false, "nearest_neighbours_Å": {"Sr–Cl": 2.78, "Sr–I": 3.22, "Rb–I": 3.61}, "neighbours": {"Rb": "5 I (1 at 3.61 and 4 at 4.00 Å) and 4 Cl at 3.70 Å", "Sr": "4 Cl at 2.78 Å and 2 I at 3.22 Å [SrCl₄I₂ octahedron]", "I": "1 Sr at 3.22 Å and 5 Rb (1 at 3.61 and 4 at 4.00 Å)", "Cl": "2 Sr at 2.78 Å (180° apart) and 4 Rb at 3.70 Å"}, "lowest_mixture_of_other_formulas": [{"formula": "RbI", "space_group": "Fm-3m", "share_of_atoms": 0.571, "formation_energy_eV_per_atom": -1.71, "structure_is_from": "the Materials Project"}, {"formula": "SrCl2", "space_group": "Pnma", "share_of_atoms": 0.429, "formation_energy_eV_per_atom": -2.932, "structure_is_by_analogy": true}], "energy_above_that_mixture_meV_per_atom": 45}, "structure": {"cell": {"a": 5.556, "c": 18.566}, "sites": [["Rb", "4e", 0, 0, 0.3681], ["Sr", "2a", 0, 0, 0], ["I", "4e", 0, 0, 0.1735], ["Cl", "4c", 0, 0.5, 0]], "relaxed_in": "r²SCAN+rVV10", "before_relaxation": {"source": "a calculated one from the Alexandria database", "space_group": "I4/mmm", "cell": {"a": 5.664, "c": 19.131}, "sites": [["Rb", "4e", 0, 0, 0.3644], ["Sr", "2a", 0, 0, 0], ["I", "4e", 0, 0, 0.1712], ["Cl", "4c", 0, 0.5, 0]]}}, "notes_on_the_results": {"notes": ["Through its 2 I and 4 Cl, Sr shares corners with 4 Sr (Sr–Cl–Sr 180°). That count leaves out Rb.", "The SrCl₂ in the mixture lies 9 meV per atom below a measured form, which is in space group Fm-3m (COD 1541509).", "No moments survive from a start with parallel spins.", "The band gap is direct, at Γ."], "on_the_method": {"known_error": "On compounds with a large volume per atom in our tests, it missed measured formation enthalpies by 0.06 eV per atom and volumes by 1.7% on average. Its competing phases and elements may have used any of our builds. Put on one zero, their energies agreed within 0.13 meV per atom in nine of ten, but about one magnetic run in fifty ended in another state."}}, "run_times": {"relaxation_and_ground_state": ["The learned potential PET-MAD, first guess at the structure, which DFT may not use (7 atoms): 12 s on 4 vCPUs (AMD EPYC).", "r²SCAN+rVV10 single point, 2 runs (7 atoms, 32 k-points): 6 s and 8 s (spin-polarised) on 4 vCPUs (Intel Xeon).", "r²SCAN+rVV10 relaxation (7 atoms, 32 k-points, 7 steps): 11 s on 4 vCPUs (Intel Xeon).", "r²SCAN+rVV10 relaxation (7 atoms, 147 k-points, 2 steps): 4 s on 16 vCPUs (AMD EPYC).", "r²SCAN+rVV10 single point with band energies, 2 runs (7 atoms, 32 k-points): 7 s (bands at 3 k-points) and 13 s (bands at 49 k-points) on 4 vCPUs (Intel Xeon).", "r²SCAN+rVV10+SOC single point with band energies, 2 runs (7 atoms, 32 k-points): 7 s (bands at 8 k-points) and 22 s (with a search for the band edges over many further k-points) on 16 vCPUs (Intel Xeon).", "Together these used 13 vCPU-minutes."]}}